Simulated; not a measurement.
{"formula": "Ir2S3", "space_group": "Pbcn", "property": "relaxed structure and ground state", "method": {"name": "PBEsol", "program": "dft", "in_general": "The crystal is relaxed with density functional theory in a plane-wave PAW code, using PBEsol, a GGA functional, with spin. DFT starts from a learned potential's guess (PET-MAD or PET-OMat) where that lies near the starting structure, and from the starting structure too where the guess goes far. A few collinear magnetic orders are tried wherever a moment survives, and the relaxation keeps the starting symmetry unless such an order lowers it. All this is at 0 K, for perfectly ordered crystals, without zero-point energy, spin–orbit coupling, a Hubbard U or long-range dispersion forces."}, "values": {"volume_Å3_per_atom": 15.45, "density_g_per_cm3": 10.33, "formation_energy_eV_per_atom": -0.473, "band_gap_eV": 0.78, "least_direct_gap_eV": 0.86, "magnetic_order": "none"}, "structure": {"cell": {"a": 8.425, "b": 5.995, "c": 6.118}, "sites": [["Ir", "8d", 0.1087, 0.2492, 0.0295], ["S", "4c", 0, 0.5435, 0.25], ["S", "8d", 0.1501, 0.1094, 0.3905]], "relaxed_in": "PBEsol", "starting_structure": "a calculated one from the Materials Project", "before_relaxation": {"space_group": "Pbcn", "cell": {"a": 8.514, "b": 6.04, "c": 6.175}, "sites": [["Ir", "8d", 0.108, 0.2492, 0.0296], ["S", "4c", 0, 0.5447, 0.25], ["S", "8d", 0.1501, 0.1094, 0.3911]]}}, "notes_on_the_results": {"notes": ["Relaxed Ir₂S₃: space group Pbcn, 20 atoms in the primitive cell, 15.45 Å³ per atom, 10.33 g/cm³", "Neighbours: Ir has 6 S at 2.30 to 2.40 Å [IrS₆ octahedron, angles 78 to 109°]. S1 has 4 Ir (2 at 2.30 and 2 at 2.40 Å). S2 has 4 Ir (1 at 2.34, 1 at 2.36 and 2 at 2.39 Å). The shortest Ir–Ir distance is 3.26 Å.", "Formation energy: −0.473 eV per atom, from fcc Ir (space group Fm-3m) and orthorhombic S₈ (space group Fddd).", "Magnetism: no moments survive from a start with parallel spins.", "Band gap (PBEsol): 0.78 eV, indirect, from Γ to a point near k = (0, 0.29, 0). At their nearest, the two edges' k-points lie 0.30 Å⁻¹ apart. The least direct gap is 0.86 eV, at Γ. Here k is in the reciprocal axes of the conventional cell."]}, "run_times": {"this_calculation": ["PBEsol single point, 3 runs (20 atoms): from 17 s (192 k-points) to 25 s (36 k-points, spin-polarised) on 4 vCPUs (AMD EPYC), summing to 59 s.", "PBEsol relaxation (20 atoms, 72 k-points, 7 steps): 7 s on 16 vCPUs (AMD EPYC).", "PBEsol single point with band energies (20 atoms, 72 k-points, bands at 108 k-points): 29 s on 16 vCPUs (Intel Xeon).", "PBEsol single point with band energies (20 atoms, 72 k-points, bands at 11 k-points): 14 s on 4 vCPUs (AMD EPYC).", "Together these used 14 vCPU-minutes."]}}